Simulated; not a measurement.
{"formula": "Mg2Te3O8", "space_group": "C2/c", "property": "electronic permittivity and Born charges", "method": {"name": "HSE06 perturbation theory, with the ions held, on the structure from r²SCAN", "program": "dft", "known_error": "In our tests of HSE06 on 19 crystals without moments, the electronic permittivity was typically 2% from the measured one, and at worst 35% too low."}, "notes": ["Those differ slightly, which adds to the error of any difference between the runs, and can by itself fail a check.", "The indices and the reflectance, at normal incidence, hold well below the gap and above the vibrations, and the polarisability is by Clausius and Mossotti's relation. A single permittivity is a mean over directions, and the single index and the reflectance follow from the mean electronic permittivity. The principal indices are listed lowest first, and the birefringence is their spread.", "Tensors have x along a and y in the plane of a and b, and a Born tensor is that of the atom at its site's listed position, with a row for each direction of the field. An element's sites are numbered in the structure's order.", "The structure's stability wasn't tested in HSE06.", "The values leave out spin–orbit coupling.", "The remaining notes are on the crystal's structure and ground state.", "The gap in r²SCAN is typically 20 to 30% too narrow, by our tests."], "caution": "Some of these results are doubtful; see the notes after them.", "structure": {"cell": {"a": 12.64, "b": 5.232, "c": 11.616, "beta": 98.52}, "sites": [["Mg", "8f", 0.2322, 0.1917, 0.3528], ["Te", "4e", 0, 0.8405, 0.25], ["Te", "8f", 0.1366, 0.1881, 0.0568], ["O", "8f", 0.0804, 0.0659, 0.3528], ["O", "8f", 0.1143, 0.1334, 0.636], ["O", "8f", 0.2005, 0.3544, 0.1926], ["O", "8f", 0.2369, 0.4916, 0.9733]], "relaxed_in": "r²SCAN", "starting_structure": "a calculated one from the Materials Project"}, "values": {"electronic_permittivity": 3.56, "refractive_index": 1.89, "principal_refractive_indices": [1.786, 1.833, 2.03], "birefringence": 0.244, "reflectance_below_the_gap": 0.094, "electronic_polarisability_Å3_per_formula_unit": 20.9, "electronic_permittivity_tensor": [[3.65, 0, -0.37], [0, 3.19, 0], [-0.37, 0, 3.83]], "born_charges_e": [{"site": "Mg", "mean": 2.25, "tensor": [[2.1, 0.28, 0], [0.33, 2.43, 0.1], [0.26, -0.33, 2.21]]}, {"site": "Te1", "mean": 3.72, "tensor": [[4.92, 0, -1.58], [0, 1.47, 0], [-1.31, 0, 4.79]]}, {"site": "Te2", "mean": 3.82, "tensor": [[3.71, 1.66, -0.77], [1.08, 3.52, 0.05], [-0.67, -0.46, 4.23]]}, {"site": "O1", "mean": -1.84, "tensor": [[-1.93, -0.34, -0.38], [-0.09, -1.15, 0.18], [-0.42, -0.34, -2.45]]}, {"site": "O2", "mean": -2.24, "tensor": [[-2.48, 1.15, 1.46], [0.19, -1.9, -0.78], [0.99, -1.05, -2.34]]}, {"site": "O3", "mean": -1.77, "tensor": [[-1.28, -0.27, -0.07], [-0.44, -1.68, -0.6], [-0.51, -0.2, -2.35]]}, {"site": "O4", "mean": -2.08, "tensor": [[-2.58, -0.24, 0.54], [-0.36, -1.96, 0.28], [1.01, 0.31, -1.69]]}]}, "ground_state": {"method": "r²SCAN", "program": "dft", "energy_above_hull_meV_per_atom": 0, "magnetic_order": "none"}, "notes_on_the_results": {"notes": ["The field's k-mesh was a little too coarse. So HSE06's response is corrected by two thirds of the change that r²SCAN shows from that mesh to a converged one, since HSE06's electronic permittivity changed by about that share in our tests. Uncorrected, the mean electronic permittivity is 3.53."]}, "run_times": {"this_property": ["HSE06 single point (26 atoms, 9 k-points): 18 s on 16 vCPUs (AMD EPYC).", "HSE06 DFPT permittivity and Born charges with their ground state (26 atoms, 9 k-points): 11 min on 16 vCPUs (AMD EPYC).", "r²SCAN DFPT permittivity and Born charges with their ground state (26 atoms, 9 k-points): 67 s on 16 vCPUs (AMD EPYC).", "r²SCAN DFPT permittivity and Born charges with their ground state (26 atoms, 24 k-points, further k-points of its own for the field's response): 88 s on 4 vCPUs (Intel Xeon).", "Together these used 3.5 vCPU-hours."]}}